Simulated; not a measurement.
{"formula": "Y6GeS5", "space_group": "C2/m", "property": "band gap", "method": {"name": "HSE06, without phonons or spin–orbit coupling", "program": "dft", "known_error": "In our tests HSE06 closed several narrow gaps, of up to 0.3 eV, and an optical one of 0.75 eV. A zero can also be false where the real crystal has a lower symmetry."}, "notes": ["The calculation keeps the crystal's symmetry, so it could miss a gap that needs orbitals or charges to order, or atoms to pair."], "structure": {"cell": {"a": 6.857, "b": 11.875, "c": 6.851, "beta": 109.46}, "sites": [["Y", "4i", 0.2491, 0, 0.7506], ["Y", "8j", 0.2491, 0.166, 0.2495], ["Ge", "2a", 0, 0, 0], ["S", "2d", 0, 0.5, 0.5], ["S", "4g", 0, 0.3331, 0], ["S", "4h", 0, 0.1671, 0.5]], "relaxed_in": "r²SCAN", "starting_structure": "a calculated one from the Alexandria database"}, "values": {"band_gap_eV": 0.0}, "ground_state": {"method": "r²SCAN", "program": "dft", "energy_above_hull_meV_per_atom": 2, "band_gap_eV": 0.0, "magnetic_order": "none"}, "run_times": {"this_property": ["HSE06 single point with band energies (12 atoms, 4×4×4 k-mesh, bands at 4 k-points): 27 s on 16 vCPUs (AMD EPYC)."]}}